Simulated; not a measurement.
{"formula": "Ca3AgAu", "space_group": "Pm", "property": "Bader charges", "method": {"name": "r²SCAN, with Bader's analysis of the density", "program": "our DFT code", "known_error": "In our tests on over 100 crystals, our DFT code's and VASP's mean charges of an element differed by 0.01 e in the median, and by about 0.3 e at most, in perchlorates, where our DFT code's match a calculation with all the electrons."}, "notes": ["Sites are numbered by element in the order of the structure's list, and are given only where an element's atoms differ by 0.05 e or more.", "A Bader charge is not an oxidation state: in a salt it's usually smaller, and in an alloy it also counts how the atoms share the space.", "Our own script averages the atoms' charges, and gives any maximum of the density on a bond between two like atoms of a non-metal or metalloid to those atoms.", "Electrons between the atoms, as in an electride, count as an atom's unless the density has a maximum there.", "The values leave out spin–orbit coupling."], "caution": "The crystal's structure or ground state is in some doubt; see the notes after the results.", "values": {"mean_charges_e": {"Ca": 1.23, "Ag": -1.55, "Au": -2.15}, "charges_of_unlike_sites_e": {"Ca1": 1.36, "Ca2": 0.9, "Ca3": 1.3, "Ca4": 1.36, "Ca5": 1.26, "Ca6": 1.21, "Ag1": -1.32, "Ag2": -1.79, "Au1": -2.42, "Au2": -1.88}, "mean_basin_volumes_Å3": {"Ca": 19.5, "Ag": 42.5, "Au": 49.7}}, "structure": {"cell": {"a": 7.97, "b": 4.202, "c": 9.254, "beta": 103.65}, "sites": [["Ca", "1a", 0, 0, 0], ["Ca", "1a", 0.0344, 0, 0.5177], ["Ca", "1a", 0.4092, 0, 0.8259], ["Ca", "1a", 0.5925, 0, 0.2224], ["Ca", "1b", 0.2628, 0.5, 0.3174], ["Ca", "1b", 0.6912, 0.5, 0.6308], ["Ag", "1b", 0.6823, 0.5, -0.0166], ["Ag", "1b", 0.8829, 0.5, 0.2758], ["Au", "1a", 0.4321, 0, 0.5115], ["Au", "1b", 0.3219, 0.5, 0.0238]], "relaxed_in": "r²SCAN", "starting_structure": "a calculated one from the Alexandria database"}, "ground_state": {"method": "r²SCAN", "program": "our DFT code", "energy_above_hull_meV_per_atom": 100, "magnetic_order": "none"}, "notes_on_the_results": {"notes": ["The remaining notes are on the crystal's structure and ground state.", "The crystal's relaxation moved far from the starting structure."]}, "run_times": {"this_property": ["Our DFT code, r²SCAN single point with Bader charges (10 atoms, 320 k-points): 32 s on 16 vCPUs (Intel Xeon)."]}}